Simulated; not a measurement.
{"formula": "Mo4ZnGeC2", "space_group": "P-6m2", "property": "orbital make-up of the electronic states", "method": {"name": "r²SCAN, with Löwdin's projections of the states", "program": "our DFT code", "known_error": "In our tests on 61 crystals, our DFT code and VASP agreed within 0.05 eV on a centre and 1 point on a share nine times in ten, but another choice of orbitals often changes a share by 10 to 60% of itself, and typically moves a centre by 0.1 eV, or by 0.3 for an early metal's d and 0.7 for a metal's p."}, "notes": ["Our DFT code projects the states on free atoms' orbitals, made orthogonal by Löwdin's method, and our own script averages over energy, so counts and shares are approximate.", "A shell's centre is the mean energy of the middle 80% of its filled states, over all its element's atoms, and its marks are the means around their 10% and 90% points. Its count includes its share of the bonds, so a formally empty shell has one too.", "In our tests against measurement (in arXiv:1505.05245 and arXiv:2007.11150), r²SCAN put the d states of Zn and Cd 1.6 to 3.2 eV too high.", "Energies are from the Fermi level, and states are counted down to −17 eV. A shell may have gaps between its marks, so its centre is a mean and needn't be a level. Weight in a distant band can pull a mark far out, and the centre too.", "Densities of states are of both spins, and are converged to about 5%, except beside narrow peaks and in dips. Those at the Fermi level are averaged over about 0.1 eV, so beside a steep edge they take in its tail.", "The rest of the states lies in shells that aren't named, such as most elements' outer s, or in no orbital, as between the atoms. Most metals' empty p shells aren't projected on, so their neighbours' counts and shares take in part of that weight."], "values": {"filled_shells": {"Mo 4d": {"electrons_per_atom": 5.2, "centre_eV": -3.5, "lower_mark_eV": -8.0, "upper_mark_eV": -0.6}, "Zn 3d": {"electrons_per_atom": 9.9, "centre_eV": -7.07, "lower_mark_eV": -7.3, "upper_mark_eV": -6.7}, "Ge 4s": {"electrons_per_atom": 1.4, "centre_eV": -9.36, "lower_mark_eV": -11.5, "upper_mark_eV": -4.6}, "Ge 4p": {"electrons_per_atom": 2.7, "centre_eV": -4.02, "lower_mark_eV": -8.1, "upper_mark_eV": -1.3}, "C 2p": {"electrons_per_atom": 3.1, "centre_eV": -5.72, "lower_mark_eV": -7.1, "upper_mark_eV": -3.7}}, "states_at_the_fermi_level_per_eV_per_atom": 0.45, "mean_states_per_eV_per_atom_in_ranges_from_the_fermi_level": {"−1.5 to 0 eV": 0.49, "−0.3 to 0 eV": 0.46, "0 to 0.3 eV": 0.45, "0 to 1.5 eV": 0.74}, "shares_at_the_fermi_level_percent": {"Mo 4d": 82, "Ge 4p": 5, "C 2p": 4, "Ge 4s": 2, "the rest": 7}, "states_at_the_fermi_level_per_eV_per_atom_of_its_element": {"Mo 4d": 0.74, "Zn 3d": 0.012, "Ge 4s": 0.071, "Ge 4p": 0.16, "C 2p": 0.074}}, "structure": {"cell": {"a": 3.086, "c": 12.83}, "sites": [["Mo", "2g", 0, 0, 0.3455], ["Mo", "2h", "1/3", "2/3", 0.1672], ["Zn", "1a", 0, 0, 0], ["Ge", "1d", "1/3", "2/3", 0.5], ["C", "2i", "2/3", "1/3", 0.2531]], "relaxed_in": "r²SCAN", "starting_structure": "a calculated one from the Open Quantum Materials Database"}, "ground_state": {"method": "r²SCAN", "program": "our DFT code", "energy_above_hull_meV_per_atom": 106, "magnetic_order": "none"}, "notes_on_the_results": {"notes": ["Within 1.5 eV of the Fermi level the density of states, per eV and atom and averaged over about 0.1 eV, is highest (1.07) at +1.20 eV. Within 1.5 eV of the Fermi level it is lowest (0.34) at −1.00 eV."]}, "run_times": {"this_property": ["Our DFT code, r²SCAN single point with density of states (8 atoms, 507 k-points, 2,880-point k-mesh for the density of states): 31 s on 4 vCPUs (AMD EPYC)."]}}